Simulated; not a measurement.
{"material": "amorphous Al₂Zr₂O₇ on GaN", "family": "amorphous insulators on GaN and silicon carbide", "design": {"channel": "GaN", "host": "Zr", "guest": "Al", "share": 0.5, "nitrogen": 0}, "what": "one cell of amorphous Al₂Zr₂O₇", "formula": "Al20Zr20O70", "method": "Quenched from the melt with the learned potential PET-MAD, which also gave the vibrations, and relaxed with its cell in r²SCAN (our DFT code). The gap with vibrations is from one snapshot, so its difference from the gap at rest is noisy. A gap is at Γ. It passes over one filled level for every 20 anions, and up to as many empty ones that are spread over fewer than ten atoms. The optical permittivity is from r²SCAN in VASP.", "check_against_measurements": {"summary": "Barriers for holes were compared with 18 photoemission values from three groups, mostly of simple oxides on GaN. A change of insulator within one group's values was 0.63 eV off, against 1.03 eV for predicting no change, but among the metal oxides alone it was hardly better than predicting no change. Barriers for electrons failed the same check (1.6 eV off, no better than no change), and oxynitrides, the interface's own dipole and the other properties are unchecked.", "properties": {"barrier for holes": {"bar": "missed, with an error in a change of 0.63 eV, where 0.5 was allowed and predicting no change gives 1.03", "least_change_taken_as_resolved": "0.65 eV"}}, "failed": {"barrier for electrons": "an error in a change of 1.63 eV, against a bar of 0.50 and 1.60 for predicting no change"}}, "known_limit": "Against 12 measured cases on GaN and SiC, ten of this method's conduction edges were within about 0.8 eV, as often high as low. MgO's was about 3 eV too low, and that of an oxide of Al and Ti 1.5 eV too high. So a change in the barrier for electrons between insulators was no better than predicting none.", "caveats": ["By our own rule, a cell is partly crystallised if its cations' strongest Bragg peak is over half a perfect crystal's. Glassy ones have 0.15 to 0.4 of it, and some lie between.", "The hybrid's gaps of these glasses can miss those of real films by about 2 eV either way. Silica's is 9.9 eV against a measured 8.9 (Afanas'ev and Stesmans, 2000), and MgO's barriers on GaN are 2.3 eV for holes and 0.1 for electrons, against a measured 1.2 and 2.8 (Supardan and colleagues, 2019)."], "quench_ps": 14.7, "partly_crystallised": false, "density_g_cm3": 4.076, "optical_permittivity_zz": 3.495, "gap_ev": {"r2scan": 4.51, "hse06": 5.62, "dielectric_dependent_pbe0": 6.733, "dielectric_dependent_pbe0_with_vibrations": 6.335}, "cations": {"Al": {"anions_around": 4.4, "median_bond_angstrom": 1.797}, "Zr": {"anions_around": 6.15, "median_bond_angstrom": 2.113}}, "largest_force_left_ev_angstrom": 0.03, "structure_from_learned_potential": {"lattice_angstrom": [[11.257, 0.0, 0.0], [0.0, 11.257, 0.0], [0.0, 0.0, 11.257]], "sites_fractional": [["Al", 0.7936, 0.9108, 0.5723], ["O", 0.6763, 0.4559, 0.4927], ["O", 0.5721, 0.2704, 0.6017], ["Al", 0.8284, 0.47, 0.0856], ["O", 0.922, 0.3531, 0.4664], ["O", 0.0047, 0.4905, 0.2935], ["O", 0.1511, 0.2972, 0.1759], ["Zr", 0.2924, 0.1737, 0.0504], ["O", 0.67, 0.8956, 0.6899], ["O", 0.7027, 0.0253, 0.2253], ["O", 0.9454, 0.2228, 0.2524], ["O", 0.5981, 0.287, 0.1625], ["O", 0.3354, 0.7156, 0.7014], ["O", 0.4838, 0.8986, 0.8116], ["Zr", 0.7727, 0.8624, 0.3009], ["Al", 0.5503, 0.9743, 0.2183], ["Zr", 0.9669, 0.7198, 0.5257], ["O", 0.1618, 0.2682, 0.9622], ["Al", 0.4136, 0.8896, 0.9577], ["Zr", 0.0053, 0.2315, 0.0835], ["O", 0.0511, 0.9274, 0.782], ["Al", 0.1826, 0.2879, 0.6499], ["Al", 0.2437, 0.4284, 0.1705], ["O", 0.2802, 0.7968, 0.9523], ["Zr", 0.7534, 0.2151, 0.2326], ["O", 0.2304, 0.3988, 0.7633], ["O", 0.4718, 0.3432, 0.3832], ["O", 0.6105, 0.5522, 0.1124], ["O", 0.8801, 0.8055, 0.6688], ["Zr", 0.1886, 0.7906, 0.7832], ["Zr", 0.3523, 0.5465, 0.7682], ["O", 0.9446, 0.8556, 0.2132], ["O", 0.1548, 0.3944, 0.5292], ["O", 0.5679, 0.3535, 0.8312], ["Al", 0.448, 0.1786, 0.6118], ["Al", 0.8553, 0.3733, 0.8589], ["O", 0.1864, 0.5304, 0.067], ["Zr", 0.2656, 0.7532, 0.4996], ["O", 0.4429, 0.8224, 0.5309], ["O", 0.6639, 0.1233, 0.8597], ["O", 0.0165, 0.2637, 0.6492], ["Zr", 0.5425, 0.4202, 0.0124], ["Al", 0.255, 0.6787, 0.0614], ["O", 0.3784, 0.6762, 0.1527], ["O", 0.1211, 0.7436, 0.6205], ["Al", 0.288, 0.0681, 0.7883], ["Al", 0.608, 0.3186, 0.458], ["Zr", 0.5464, 0.7139, 0.139], ["Zr", 0.6208, 0.4398, 0.6804], ["O", 0.1695, 0.1486, 0.7365], ["Al", 0.825, 0.1077, 0.9484], ["O", 0.3075, 0.0298, 0.9377], ["O", 0.4483, 0.2335, 0.9861], ["Zr", 0.0157, 0.6609, 0.2468], ["Zr", 0.62, 0.7611, 0.8135], ["Al", 0.5304, 0.2046, 0.8592], ["O", 0.6994, 0.2188, 0.395], ["Zr", 0.2684, 0.0526, 0.3198], ["O", 0.283, 0.9369, 0.704], ["O", 0.9574, 0.3937, 0.0092], ["O", 0.7908, 0.4114, 0.2275], ["O", 0.0986, 0.7055, 0.3984], ["O", 0.9129, 0.5535, 0.5601], ["O", 0.1382, 0.7509, 0.1404], ["O", 0.7334, 0.7886, 0.1306], ["O", 0.4202, 0.5199, 0.9251], ["O", 0.4867, 0.0317, 0.577], ["O", 0.5796, 0.8279, 0.2878], ["O", 0.4215, 0.1485, 0.7632], ["O", 0.4617, 0.0198, 0.34], ["O", 0.8104, 0.2088, 0.0604], ["O", 0.5291, 0.7569, 0.9655], ["Zr", 0.0784, 0.3228, 0.3635], ["O", 0.8917, 0.8722, 0.4521], ["O", 0.9014, 0.2126, 0.8518], ["Zr", 0.0594, 0.9126, 0.0968], ["Zr", 0.3281, 0.4294, 0.4774], ["O", 0.8552, 0.6696, 0.3519], ["O", 0.8957, 0.6113, 0.0963], ["O", 0.7429, 0.4328, 0.9581], ["O", 0.3921, 0.3988, 0.137], ["O", 0.6824, 0.9196, 0.4593], ["O", 0.3312, 0.6036, 0.4549], ["O", 0.974, 0.0595, 0.0228], ["O", 0.5892, 0.6066, 0.7423], ["O", 0.7918, 0.3847, 0.7084], ["O", 0.8313, 0.9827, 0.8546], ["O", 0.248, 0.8993, 0.3974], ["Al", 0.841, 0.7405, 0.0301], ["Al", 0.7199, 0.0293, 0.7506], ["O", 0.2366, 0.4282, 0.3236], ["O", 0.1813, 0.6125, 0.8454], ["O", 0.1853, 0.0368, 0.1548], ["O", 0.4345, 0.4666, 0.6309], ["Al", 0.5265, 0.9303, 0.4521], ["O", 0.1631, 0.167, 0.3963], ["Al", 0.462, 0.2976, 0.2344], ["Al", 0.9345, 0.4046, 0.6263], ["Zr", 0.8329, 0.4858, 0.3896], ["Al", 0.4322, 0.9064, 0.6638], ["O", 0.3201, 0.2522, 0.57], ["O", 0.3668, 0.1764, 0.215], ["O", 0.474, 0.9399, 0.0919], ["O", 0.9816, 0.4485, 0.7876], ["Al", 0.91, 0.8485, 0.8212], ["O", 0.832, 0.0553, 0.6384], ["O", 0.7833, 0.748, 0.8827], ["Zr", 0.9875, 0.1088, 0.7321], ["Zr", 0.1192, 0.4469, 0.9002], ["O", 0.9726, 0.8117, 0.9667]]}, "structure_after_r2scan": {"lattice_angstrom": [[10.986, -0.101, -0.015], [-0.101, 11.178, 0.175], [-0.015, 0.175, 11.562]], "sites_fractional": [["Al", 0.7902, 0.9015, 0.5764], ["O", 0.6765, 0.4538, 0.4909], ["O", 0.5744, 0.2698, 0.5984], ["Al", 0.7753, 0.4933, 0.1009], ["O", 0.9208, 0.3525, 0.4663], ["O", 0.0043, 0.4962, 0.296], ["O", 0.1512, 0.3008, 0.1718], ["Zr", 0.2987, 0.18, 0.0532], ["O", 0.6614, 0.8743, 0.6898], ["O", 0.6998, 0.0225, 0.2333], ["O", 0.9422, 0.2301, 0.246], ["O", 0.6017, 0.2967, 0.1571], ["O", 0.3874, 0.7369, 0.7391], ["O", 0.5011, 0.9204, 0.8279], ["Zr", 0.771, 0.8562, 0.3058], ["Al", 0.5456, 0.967, 0.2304], ["Zr", 0.9765, 0.7214, 0.5375], ["O", 0.1732, 0.268, 0.9601], ["Al", 0.4159, 0.8964, 0.9647], ["Zr", 0.0057, 0.2343, 0.0772], ["O", 0.0549, 0.9179, 0.7859], ["Al", 0.1834, 0.2877, 0.6479], ["Al", 0.243, 0.4346, 0.1649], ["O", 0.2745, 0.8019, 0.9571], ["Zr", 0.7525, 0.2132, 0.2293], ["O", 0.2364, 0.3974, 0.7541], ["O", 0.4735, 0.3471, 0.3776], ["O", 0.6218, 0.5532, 0.103], ["O", 0.8847, 0.7996, 0.6755], ["Zr", 0.1978, 0.7945, 0.7839], ["Zr", 0.3693, 0.5506, 0.7613], ["O", 0.9449, 0.8639, 0.2166], ["O", 0.1556, 0.3937, 0.523], ["O", 0.5695, 0.3527, 0.8246], ["Al", 0.4472, 0.1776, 0.6175], ["Al", 0.8625, 0.378, 0.8622], ["O", 0.1879, 0.5336, 0.0552], ["Zr", 0.2639, 0.759, 0.4703], ["O", 0.4243, 0.8368, 0.5355], ["O", 0.6662, 0.1194, 0.8561], ["O", 0.013, 0.2612, 0.647], ["Zr", 0.5426, 0.4111, 0.9994], ["Al", 0.2525, 0.6826, 0.0656], ["O", 0.3756, 0.6646, 0.1576], ["O", 0.147, 0.7529, 0.6128], ["Al", 0.2867, 0.0728, 0.7993], ["Al", 0.6087, 0.3146, 0.4555], ["Zr", 0.546, 0.7161, 0.1407], ["Zr", 0.6234, 0.4378, 0.6724], ["O", 0.1654, 0.1482, 0.741], ["Al", 0.8204, 0.1048, 0.9431], ["O", 0.3124, 0.0348, 0.9454], ["O", 0.4632, 0.231, 0.985], ["Zr", 0.0061, 0.6669, 0.2475], ["Zr", 0.6042, 0.7503, 0.8218], ["Al", 0.5343, 0.2026, 0.8561], ["O", 0.6891, 0.2127, 0.3864], ["Zr", 0.2657, 0.0612, 0.3144], ["O", 0.2902, 0.9439, 0.7183], ["O", 0.9711, 0.3873, 0.989], ["O", 0.7831, 0.4158, 0.2364], ["O", 0.0909, 0.7039, 0.3993], ["O", 0.9147, 0.5541, 0.5571], ["O", 0.1355, 0.751, 0.1441], ["O", 0.7313, 0.7944, 0.1286], ["O", 0.4143, 0.5088, 0.9204], ["O", 0.5, 0.0325, 0.5972], ["O", 0.5797, 0.8161, 0.287], ["O", 0.4178, 0.1585, 0.7654], ["O", 0.4612, 0.0167, 0.3501], ["O", 0.8068, 0.197, 0.0593], ["O", 0.5172, 0.7548, 0.9712], ["Zr", 0.0749, 0.325, 0.358], ["O", 0.892, 0.8641, 0.4603], ["O", 0.8988, 0.2124, 0.8484], ["Zr", 0.0598, 0.9169, 0.0954], ["Zr", 0.3297, 0.4309, 0.4713], ["O", 0.8401, 0.6715, 0.3437], ["O", 0.8854, 0.6109, 0.1011], ["O", 0.7435, 0.4289, 0.9629], ["O", 0.3895, 0.3915, 0.1273], ["O", 0.6786, 0.911, 0.4626], ["O", 0.3372, 0.6073, 0.4504], ["O", 0.9761, 0.0599, 0.0148], ["O", 0.5822, 0.5913, 0.7538], ["O", 0.7942, 0.3875, 0.7121], ["O", 0.8283, 0.9774, 0.8524], ["O", 0.239, 0.8956, 0.3607], ["Al", 0.8341, 0.741, 0.03], ["Al", 0.7039, 0.0132, 0.7532], ["O", 0.2404, 0.4308, 0.3162], ["O", 0.1941, 0.6145, 0.8237], ["O", 0.1828, 0.0491, 0.1515], ["O", 0.4367, 0.4697, 0.621], ["Al", 0.5247, 0.9449, 0.4717], ["O", 0.1577, 0.1676, 0.3928], ["Al", 0.4666, 0.3038, 0.2332], ["Al", 0.9363, 0.4047, 0.6258], ["Zr", 0.8314, 0.4872, 0.3899], ["Al", 0.4373, 0.8949, 0.6814], ["O", 0.319, 0.2476, 0.5666], ["O", 0.3782, 0.174, 0.2138], ["O", 0.472, 0.9277, 0.1046], ["O", 0.9903, 0.4507, 0.7787], ["Al", 0.9084, 0.8424, 0.8259], ["O", 0.8209, 0.0453, 0.6427], ["O", 0.7753, 0.7418, 0.8859], ["Zr", 0.9802, 0.1076, 0.7339], ["Zr", 0.1306, 0.445, 0.891], ["O", 0.9686, 0.8128, 0.9728]]}, "run_times": ["r²SCAN and HSE06 on the channel's crystal in our DFT code (4 atoms): 11 s on 16 vCPUs (Intel Xeon).", "melt, quench and vibrations of the glass with PET-MAD, 6 runs (110 atoms): 1,083 to 4,447 s each on 4 vCPUs (AMD EPYC, Intel Xeon).", "r²SCAN relaxation of the glass in our DFT code, 6 runs (110 atoms): 102 to 348 s each on 16 vCPUs (AMD EPYC, Intel Xeon).", "levels of the glass in our DFT code, once with HSE06 and twice with dielectric-dependent PBE0, 6 runs (110 atoms): 188 to 1,112 s each on 16 vCPUs (AMD EPYC, Intel Xeon).", "melt and quench of the insulator on the channel with PET-MAD, 10 runs (287 atoms): 659 to 1,828 s each on 16 vCPUs (AMD EPYC, Intel Xeon).", "r²SCAN relaxation of the stack in our DFT code, 10 runs (377 atoms): 297 to 1,353 s each on 16 vCPUs (AMD EPYC, Intel Xeon)."]}